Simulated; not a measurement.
{"formula": "PdPb2", "space_group": "I4/mcm", "property": "sound speeds, the Debye temperature, and rough estimates of the thermal conductivity", "method": {"name": "Christoffel's equation for sound, starting from the crystal as relaxed in PBE", "program": "dft", "run_in": "PBE", "by_quantity": ["Debye temperature, longitudinal speed of sound, transverse speed of sound: PBE, from the elastic constants"], "in_general": "The elastic constants, from strained cells in the ground state's own method, give the speeds and the Debye temperature. Cahill's model gives the conductivity of a glass, and Slack's formula a rough one for the crystal, with no scattering calculated and the anharmonicity guessed from Poisson's ratio. In our test on 51 measured crystals, with r²SCAN's elastic constants, Slack's was typically off by a factor of 2.6, either way. The ground state's own program gives the stresses. Our own scripts fit the elastic constants to them, and apply the published formulas."}, "structure": {"cell": {"a": 7.028, "c": 5.92}, "sites": [["Pd", "4a", 0, 0, 0.25], ["Pb", "8h", 0.163, 0.663, 0]], "relaxed_in": "PBE", "starting_structure": "a measured one from the Crystallography Open Database"}, "values": {"longitudinal_sound_speed_of_a_polycrystal_in_km/s": 2.73, "shear_sound_speed_of_a_polycrystal_in_km/s": 1.19, "Debye_mean_of_the_sound_speeds_in_km/s": 1.33, "highest_sound_speed_in_any_direction_in_km/s": 2.88, "lowest_sound_speed_in_any_direction_in_km/s": 0.96, "acoustic_impedance_of_a_polycrystal_in_MRayl": 32.3, "Debye_temperature_from_the_elastic_constants_in_K": 137, "least_lattice_thermal_conductivity_at_300_K_by_Cahill's_model_in_W/(m_K)": 0.33, "lattice_thermal_conductivity_at_300_K_by_Slack's_formula_in_W/(m_K)": null}, "notes_on_the_results": {"notes": ["Sound, from the elastic constants by the DFT code's PBE: in a polycrystal 2.73 km/s lengthwise and 1.19 in shear, from a bulk modulus of 65.8 GPa, a shear modulus of 16.8 GPa and a density of 11.83 g/cm³. Its acoustic impedance is 32.3 MRayl.", "The three waves' speeds in km/s are 2.88, 1.29 and 0.96 along a; 2.86, 0.96 and 0.96 along c. Over all directions they range from 0.96 to 2.88.", "Debye temperature: 137 K, from a mean speed of 1.33 km/s, which is over the single crystal's directions and weights the slowest waves most.", "Cahill's model gives 0.33 W/(m K) at 300 K for the conductivity that its lattice would have as a glass, which is roughly the least that it could have.", "In PBE it is a metal, whose electrons carry and scatter heat, so Slack's estimate is left out."]}, "run_times": {"this_calculation": ["PBE relaxation in a fixed cell for the elastic constants, 4 runs (6 atoms, 12×12×12 k-mesh): from 13 s (3 steps) to 29 s (4 steps) on 16 vCPUs (AMD EPYC), summing to 85 s."]}}